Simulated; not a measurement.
{"formula": "Ti4W2Ga3C3", "space_group": "C2/c", "property": "Bader charges", "method": {"name": "r²SCAN, with Bader's analysis of the density", "program": "our DFT code", "known_error": "In our tests on over 100 crystals, our DFT code's and VASP's mean charges of an element differed by 0.01 e in the median, and by about 0.3 e at most, in perchlorates, where our DFT code's match a calculation with all the electrons."}, "notes": ["A Bader charge is not an oxidation state: in a salt it's usually smaller, and in an alloy it also counts how the atoms share the space.", "Our own script averages the atoms' charges, and gives any maximum of the density on a bond between two like atoms of a non-metal or metalloid to those atoms.", "Electrons between the atoms, as in an electride, count as an atom's unless the density has a maximum there.", "The values leave out spin–orbit coupling."], "structure": {"cell": {"a": 9.107, "b": 5.267, "c": 13.634, "beta": 102.86}, "sites": [["Ti", "8f", 0.1131, 0.0798, 0.0908], ["Ti", "8f", 0.2181, 0.0861, 0.4093], ["W", "8f", 0.0584, 0.4139, 0.9164], ["Ga", "4e", 0, 0.8977, 0.25], ["Ga", "8f", 0.1572, 0.4266, 0.2492], ["C", "4c", 0.25, 0.25, 0], ["C", "8f", 0.0842, 0.2474, 0.5]], "relaxed_in": "r²SCAN", "starting_structure": "a calculated one from the Open Quantum Materials Database"}, "values": {"mean_charges_e": {"Ti": 1.5, "W": 0.83, "Ga": -0.69, "C": -1.86}, "mean_basin_volumes_Å3": {"Ti": 9.4, "W": 15.3, "Ga": 19.1, "C": 11.2}}, "ground_state": {"method": "r²SCAN", "program": "our DFT code", "energy_above_hull_meV_per_atom": 0, "magnetic_order": "none"}, "run_times": {"this_property": ["Our DFT code, r²SCAN single point with Bader charges (24 atoms, 300 k-points): 38 s on 16 vCPUs (AMD EPYC)."]}}